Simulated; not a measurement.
{"formula": "Zr3TiSb2", "space_group": "Immm", "property": "phonon-limited electrical resistivity", "method": {"name": "An attempt at harmonic phonons and their coupling to each spin's electrons by linear response in PBEsol, without spin–orbit coupling", "program": "dft", "known_error": "It leaves out magnons and disorder of the spins, and in our tests it gave 0.24 to 0.79 times the measured resistivities of seven magnets that are ordered at 300 K, and Fe's current a polarisation of 21%, against 77% measured in a film (arXiv:2412.20531)."}, "notes": ["It's in PBEsol since we don't run r²SCAN's linear response on magnets."], "caution": "The crystal's structure or ground state is in some doubt; see the notes after the results.", "values": {"resistivity_300K_microohm_cm": null}, "structure": {"cell": {"a": 3.953, "b": 4.213, "c": 15.644}, "sites": [["Zr", "2a", 0, 0, 0], ["Zr", "4j", 0.5, 0, 0.176], ["Ti", "2c", 0.5, 0.5, 0], ["Sb", "4j", 0.5, 0, 0.3645]], "relaxed_in": "r²SCAN", "starting_structure": "a calculated one from the Alexandria database"}, "ground_state": {"method": "r²SCAN", "program": "dft", "energy_above_hull_meV_per_atom": 0, "magnetic_order": "antiferromagnetic"}, "notes_on_the_results": {"notes": ["No value is given. PBEsol loses its moments, so the response would be of another state than the ground state's. Either state may be the real one.", "The remaining notes are on the crystal's structure and ground state.", "Only some starts reach its moments, and DFT often gives such a metal moments that the real one lacks, so this one's may not be real."]}, "run_times": {"this_property": ["PBEsol single point (12 atoms, 36 k-points, spin-polarised): 19 s on 4 vCPUs (Intel Xeon).", "PBEsol single point, 2 runs (12 atoms, 405 k-points): 13 s and 58 s (spin-polarised) on 16 vCPUs (Intel Xeon).", "PBEsol relaxation (12 atoms, 160 k-points, 6 steps): 19 s on 16 vCPUs (Intel Xeon).", "Together these used 25 vCPU-minutes."]}}